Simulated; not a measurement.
{"formula": "Ca4Ni3Zn", "space_group": "Pmm2", "property": "plasma frequency and Fermi velocity", "method": {"name": "r²SCAN", "program": "The DFT code and BoltzTraP2 26.3.1", "known_error": "In our tests on 28 metals, its plasma frequencies missed the measured ones by 13% in the median and were mostly too high, most of all in the magnets Fe and FeSn, at 1.7 and 2.6 times the measured."}, "notes": ["BoltzTraP2 interpolated the bands from 1320 irreducible k-points. The sums over the Fermi surface are at 300 K, without spin–orbit coupling. The plasma frequency is Drude's, unscreened. All electrons are taken to have one mean free path λ, which isn't calculated. Correlations that make electrons heavier are left out."], "structure": {"cell": {"a": 4.097, "b": 4.262, "c": 10.476}, "sites": [["Ca", "1a", 0, 0, 0], ["Ca", "1b", 0, 0.5, 0.4958], ["Ca", "1c", 0.5, 0, 0.7008], ["Ca", "1d", 0.5, 0.5, 0.223], ["Ni", "1a", 0, 0, 0.3117], ["Ni", "1b", 0, 0.5, 0.799], ["Ni", "1c", 0.5, 0, 0.4024], ["Zn", "1d", 0.5, 0.5, 0.909]], "relaxed_in": "r²SCAN", "starting_structure": "a calculated one from the Alexandria database"}, "values": {"plasma_frequency_eV": 3.07, "rms_fermi_velocity_1e5_m_per_s": 3.73, "resistivity_times_mean_free_path_1e-16_ohm_m2": 22.0, "lowest_plasma_frequency_eV": 1.94, "highest_plasma_frequency_eV": 3.76, "resistivity_times_mean_free_path_along_best_axis_1e-16_ohm_m2": 13.1, "resistivity_times_mean_free_path_along_worst_axis_1e-16_ohm_m2": 53.3}, "ground_state": {"method": "r²SCAN", "program": "dft", "energy_above_hull_meV_per_atom": 41, "magnetic_order": "none"}, "notes_on_the_results": {"notes": ["The plasma frequency is 3.76 eV along a, 3.22 along b and 1.94 along c, with a root mean square of 3.07. On their own k-mesh, these sums have 0.59 states per eV and atom at the Fermi level.", "The resistivity times λ is 13.1 × 10⁻¹⁶ Ω m² along a, 24.4 along b and 53.3 along c, with a harmonic mean of 22.0."]}, "run_times": {"this_property": ["r²SCAN single point with band energies (8 atoms, 252 k-points, bands at 82 k-points): 32 s on 4 vCPUs (AMD EPYC).", "r²SCAN single point with band energies, 6 runs (8 atoms, 252 k-points): from 14 s (bands at 210 k-points) to 39 s (bands at 1,320 k-points) on 16 vCPUs (AMD EPYC), summing to 2.5 min.", "BoltzTraP2, band interpolation and Boltzmann transport, 4 runs (8 atoms, 6 bands): from 3 s (210 irreducible k-points) to 11 s (1,320 irreducible k-points) on 4 vCPUs (AMD EPYC), summing to 23 s.", "Together these used 44 vCPU-minutes."]}}